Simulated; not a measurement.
{"formula": "Ba3CaPt2O9", "space_group": "C2/c", "property": "electric field gradients and quadrupole couplings", "method": {"name": "r²SCAN", "program": "dft", "known_error": "In our tests on 74 crystals, none a known magnet or with a U, 83 quadrupole couplings lay typically 10% from the measured ones, but small ones can be far off, and in four salts with nearly degenerate d orbitals Fe's Mössbauer splittings were mostly 1.6 to 3 times too large."}, "notes": ["The gradients are for atoms at rest. Vzz is the tensor's principal value of largest size. A coupling is the size of eQVzz/h, for the isotope's tabulated quadrupole moment Q (Stone, IAEA, INDC(NDS)-0833, 2021). A site's number counts its element's sites in the structure's order.", "Spin–orbit coupling is left out, which can move the gradients at and beside Pt. In our tests it moved some heavy elements' by next to nothing, and Bi's in Bi₂Se₃ by over half.", "The gradients are those of the magnetic state, whose order, uneven filling of the orbitals or slight distortion can give a site a gradient or an asymmetry that the structure's symmetry forbids. Where it makes a site's atoms differ, the largest is given. An NQR line leaves out the hyperfine field of that order, which would split it.", "The remaining notes are on the crystal's structure and ground state.", "Without a U, r²SCAN can turn an insulating oxide or halide with moments into a metal.", "r²SCAN can give a metal moments that are too large, or that the real one lacks, and can choose the wrong order."], "caution": "Some of these results are doubtful; see the notes after them.", "values": {"sites": {"Ba1": {"Vzz_1e21_V_per_m2": 6.64, "asymmetry": 0.91, "isotope": "137Ba", "quadrupole_coupling_size_MHz": 37.9, "highest_NQR_line_MHz": 21.4}, "Ba2": {"Vzz_1e21_V_per_m2": 3.96, "asymmetry": 0.26, "isotope": "137Ba", "quadrupole_coupling_size_MHz": 22.6, "highest_NQR_line_MHz": 11.4}, "Ca": {"Vzz_1e21_V_per_m2": -0.29, "asymmetry": 0.62, "isotope": "43Ca", "quadrupole_coupling_size_MHz": 0.29, "highest_NQR_line_MHz": 0.06}, "Pt": {"Vzz_1e21_V_per_m2": null}, "O1": {"Vzz_1e21_V_per_m2": -9.38, "asymmetry": 0.24, "Vzz_axis": "at 90° to its shortest bond (to Pt)", "isotope": "17O", "quadrupole_coupling_size_MHz": 5.81, "highest_NQR_line_MHz": 1.72}, "O2": {"Vzz_1e21_V_per_m2": 11.4, "asymmetry": 0.11, "Vzz_axis": "towards a neighbouring Pt", "isotope": "17O", "quadrupole_coupling_size_MHz": 7.06, "highest_NQR_line_MHz": 2.11}, "O3": {"Vzz_1e21_V_per_m2": 11.5, "asymmetry": 0.13, "Vzz_axis": "towards a neighbouring Pt", "isotope": "17O", "quadrupole_coupling_size_MHz": 7.15, "highest_NQR_line_MHz": 2.14}, "O4": {"Vzz_1e21_V_per_m2": -9.47, "asymmetry": 0.22, "Vzz_axis": "at 89° to its shortest bond (to Pt)", "isotope": "17O", "quadrupole_coupling_size_MHz": 5.86, "highest_NQR_line_MHz": 1.74}, "O5": {"Vzz_1e21_V_per_m2": 11.1, "asymmetry": 0.14, "Vzz_axis": "towards a neighbouring Pt", "isotope": "17O", "quadrupole_coupling_size_MHz": 6.85, "highest_NQR_line_MHz": 2.05}}}, "structure": {"cell": {"a": 5.921, "b": 10.213, "c": 14.856, "beta": 92.29}, "sites": [["Ba", "4e", 0, 0.0054, 0.25], ["Ba", "8f", 0.008, 0.332, 0.586], ["Ca", "4a", 0, 0, 0], ["Pt", "8f", 0.0169, 0.3353, 0.1591], ["O", "4e", 0, 0.4849, 0.25], ["O", "8f", 0.0303, 0.1782, 0.0864], ["O", "8f", 0.2027, 0.412, 0.4252], ["O", "8f", 0.2223, 0.2612, 0.2606], ["O", "8f", 0.2345, 0.0874, 0.9027]], "relaxed_in": "r²SCAN", "starting_structure": "a guess, made by putting other elements into another crystal's structure, and relaxing or resizing it with learned potentials"}, "ground_state": {"method": "r²SCAN", "program": "dft", "energy_above_hull_meV_per_atom": 3, "magnetic_order": "ferromagnetic"}, "notes_on_the_results": {"notes": ["In 10²¹ V/m², Vzz comes out as −5.91 (asymmetry 0.28) at Pt. That isn't given as a value, since it's what is left of large parts that cancel, on which our codes have disagreed.", "By Löwdin's projections, O2's p orbital along the axis of Vzz holds 1.45 electrons, and the two across it 1.73 each on average; O3's p orbital along the axis of Vzz holds 1.45 electrons, and the two across it 1.73 each on average; O5's p orbital along the axis of Vzz holds 1.46 electrons, and the two across it 1.73 each on average. These counts move charge from anions to cations, so they compare only between sites with like neighbours, and to about 0.03 electron. In our tests such counts followed large changes of a gradient, but not always those of about 10%.", "At Ba1, Ba2 and Ca, a coarser mesh of k-points may change the gradient by up to a quarter, or by 0.04 × 10²¹ V/m² where it is small.", "Where the asymmetry is near 1, Vzz's sign and axis say little.", "The remaining notes are on the crystal's structure and ground state.", "The moments vanish in a run with spin–orbit coupling, so the magnetic order that is given may exist only without it."]}, "run_times": {"this_property": ["r²SCAN single point with electric field gradients, 2 runs (30 atoms, spin-polarised): 84 s (120 k-points) and 2.1 min (252 k-points) on 16 vCPUs (AMD EPYC).", "r²SCAN single point (30 atoms, 240 k-points, spin-polarised): 3.7 min on 16 vCPUs (AMD EPYC).", "Together these used 1.9 vCPU-hours."]}}